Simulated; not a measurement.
{"property": "binding energies and charge levels of a defect pair", "host": "polar orthorhombic HfO₂", "formula": "HfO2", "space_group": "Pca2_1", "defect": "La on a site of Hf next to Si on a site of Hf", "symbol": "La_Hf–Si_Hf", "method": "The defects' values and the gaps are calculated by DFT, and not measured. The main ones are the hybrid HSE06's, with PBE0's and r²SCAN's beside them where those were obtained. The program is the DFT code, a plane-wave PAW code, at 420 eV, with one mean-value k-point in each supercell. In every functional the cell is held at r²SCAN's lattice, and the host's sites and the distances between them are r²SCAN's. At each charge r²SCAN relaxed many starts in the small cell (sites, bonds made or broken, spins and random moves), and the best of those in the main cell. HSE06 then relaxed the best few at the charges that might be stable, with further starts where a carrier might settle on one atom. PBE0, whose gap is wider, relaxed HSE06's lowest states again. Charged cells have Kumagai and Oba's correction (Phys. Rev. B 89, 195205), by our own code, with the static permittivity. Band edges are the perfect crystal's in the same functional, a hybrid's from a coarse mesh plus r²SCAN's change to a fine one, and they aren't shifted to the measured gap. As a check of the size, r²SCAN's lowest structures were relaxed again in the large cell. There is no spin–orbit coupling, dispersion term or vibrational energy. Each run's spin is collinear and fixed. Open shells with no net spin were tried only on dangling bonds in a covalent crystal, or where some moments had turned over by themselves. Holes on separate anions were mostly tried only with parallel spins, so their net spin is undecided.", "known_error": "Against 60 measured levels of pairs, most of them in Si and none a deep one in an oxide, this method's HSE06 missed by 0.09 eV on average and by at most 0.42, so close levels or spins may be in the wrong order, and 14 of the 60 came out metastable or at or beyond a band's edge. Against 18 measured binding energies HSE06 missed by 0.21 eV on average and by at most 0.74, nearly always binding too strongly. Other functionals' values weren't checked against measurements. Levels in wide-gap oxides and nitrides are probably less sure, since they move with the share of exact exchange. The large cell moved about 95% of r²SCAN's levels and bindings by 0.09 eV or less, though it tends to move a layered host's further. Searching 61 defects again, with three times the random moves, found a lower state in HSE06 for 5 of them, by 0.2 to 0.5 eV, and at 7 of 183 stable charges.", "definitions": "The two parts are nearest neighbours of their kinds of site, and an interstitial lies beside its partner or on an atom beside it. A binding energy is the separate parts' energy less the pair's, so it's positive where they attract. At a fixed charge the parts share it in the cheapest way that their counted states allow, which may leave a hole (h⁺) or an electron (e⁻) to the crystal. At a given Fermi level each has its own stable charge, and electrons come and go at that level. A neutral defect is the lowest of its neutral state and its charged ones with their carriers given to the crystal, at the band's edge or self-trapped. Each charge has the lowest sites, shape and spin that were found for it, so a level may join states on unlike sites. Levels are thermodynamic. Stable charges, structures and unlabelled values are HSE06's. A level at or just beyond an edge is of a localised state, and may lie inside the real gap, above all where HSE06's is too narrow. Another functional's values are for the same charges, from its own valence band, and may lie outside its own gap. They're left out where no such state was obtained in it, or its lowest isn't counted. A state isn't counted if a carrier has over 30% of its weight spread on the far half of the atoms, so shallow, hydrogen-like levels are missing, and such a donor or acceptor shows as charged across the gap. Nor is one in which the host breaks down at an extreme charge, by joining its anions with more holes than the parts bring or by further atoms leaving their sites, though most that have a milder charge's shape do count, as do most pairs with v_O at +2. Such states weren't searched in full. A state's energy is its cell's less the perfect cell's, with its electrons exchanged at the valence band's top and no reservoir for its atoms. Its nearest atoms are in Å from its middle. An atom's moment is the spin in its share of the cell, which can be a neighbour's dangling bond's. A small v is a vacancy.", "notes_with_values_in_HSE06_unless_they_name_another_method": ["At charges of +5 and above the search is much less sure in this polar host. In HSE06, like defects in polar HfO₂ and Hf₀.₅Zr₀.₅O₂ differed there by up to 2 eV.", "Some of these results are doubtful; see the notes after them."], "band_gap_eV": {"HSE06": 6.08, "PBE0": 6.85, "r2SCAN": 4.94}, "binding_energies": {"at_fixed_charge": [{"reaction": "La_Hf(+1) + Si_Hf(+1) → La_Hf–Si_Hf(+2)", "doubt": "Undecided, since in HSE06 it would move by +0.4 eV with the rearranged states that aren't counted.", "binding_eV": {"HSE06": 0.5, "PBE0": 0.51, "r2SCAN": 0.54, "r2SCAN_in_the_large_cell": 0.51}}, {"reaction": "La_Hf(0) + Si_Hf(+1) → La_Hf–Si_Hf(+1)", "doubt": "Undecided, since in HSE06 it would move by +1.0 eV with the rearranged states that aren't counted.", "binding_eV": {"HSE06": 0.68, "PBE0": 0.69, "r2SCAN": 0.75, "r2SCAN_in_the_large_cell": 0.76}}, {"reaction": "La_Hf(-1) + Si_Hf(+1) → La_Hf–Si_Hf(0)", "binding_eV": {"HSE06": 0.83, "PBE0": 0.85, "r2SCAN": 0.91, "r2SCAN_in_the_large_cell": 0.91}}, {"reaction": "La_Hf(-1) + Si_Hf(0) → La_Hf–Si_Hf(-1)", "binding_eV": {"HSE06": 0.71, "PBE0": 0.72, "r2SCAN": 0.7, "r2SCAN_in_the_large_cell": 0.68}}, {"reaction": "La_Hf(-1) + Si_Hf(-2) → La_Hf–Si_Hf(-3)", "binding_eV": {"HSE06": 0.1, "PBE0": 0.11, "r2SCAN": 0.15, "r2SCAN_in_the_large_cell": 0.2}}], "by_fermi_level_in_HSE06": [{"fermi_level": "the host's own trapped hole's", "reaction": "La_Hf(+2) + Si_Hf(+1) + e⁻ → La_Hf–Si_Hf(+2)", "doubt": "Undecided, since in HSE06 it would move by +0.5 eV with the rearranged states that aren't counted.", "binding_eV": {"HSE06": 0.42}}, {"fermi_level": "mid-gap", "reaction": "La_Hf(-1) + Si_Hf(0) → La_Hf–Si_Hf(-1)", "binding_eV": {"HSE06": 0.71}}, {"fermi_level": "the conduction band's bottom", "reaction": "La_Hf(-1) + Si_Hf(-2) → La_Hf–Si_Hf(-3)", "binding_eV": {"HSE06": 0.1}}], "between_neutral_defects_in_HSE06": {"binding_eV": {"HSE06": 1.05}, "with_their_carriers_in_the_crystal": []}}, "stable_charges_in_HSE06": [2, 1, 0, -1, -3], "charge_transition_levels": [{"transition": "(+2/+1)", "above_valence_band_eV": {"HSE06": 0.41, "PBE0": 0.78, "r2SCAN": -0.21, "r2SCAN_in_the_large_cell": -0.24}, "below_conduction_band_in_HSE06_eV": 5.68}, {"transition": "(+1/0)", "above_valence_band_eV": {"HSE06": 0.6, "PBE0": 0.97, "r2SCAN": -0.01, "r2SCAN_in_the_large_cell": 0.01}, "below_conduction_band_in_HSE06_eV": 5.49}, {"transition": "(0/-1)", "above_valence_band_eV": {"HSE06": 1.09, "PBE0": 1.49, "r2SCAN": 0.49, "r2SCAN_in_the_large_cell": 0.52}, "below_conduction_band_in_HSE06_eV": 4.99}, {"transition": "(-1/-3)", "above_valence_band_eV": {"HSE06": 5.32, "PBE0": 5.71, "r2SCAN": 4.52, "r2SCAN_in_the_large_cell": 4.49}, "below_conduction_band_in_HSE06_eV": 0.77}], "levels_of_metastable_charges_between": [{"transition": "(-1/-2)", "above_valence_band_eV": {"HSE06": 5.44, "r2SCAN": 4.57}, "below_conduction_band_in_HSE06_eV": 0.64}, {"transition": "(-2/-3)", "above_valence_band_eV": {"HSE06": 5.19, "r2SCAN": 4.46}, "below_conduction_band_in_HSE06_eV": 0.9}], "parts_alone": {"La_Hf": {"stable_charges_in_HSE06": [2, 1, 0, -1], "charge_transition_levels": [{"transition": "(+2/+1)", "above_valence_band_eV": {"HSE06": 0.38, "PBE0": 0.76, "r2SCAN": -0.21, "r2SCAN_in_the_large_cell": -0.18}, "below_conduction_band_in_HSE06_eV": 5.7}, {"transition": "(+1/0)", "above_valence_band_eV": {"HSE06": 0.59, "PBE0": 0.97, "r2SCAN": 0.0, "r2SCAN_in_the_large_cell": 0.01}, "below_conduction_band_in_HSE06_eV": 5.5}, {"transition": "(0/-1)", "above_valence_band_eV": {"HSE06": 0.75, "PBE0": 1.13, "r2SCAN": 0.15, "r2SCAN_in_the_large_cell": 0.16}, "below_conduction_band_in_HSE06_eV": 5.34}]}, "Si_Hf": {"stable_charges_in_HSE06": [1, 0, -1, -2], "charge_transition_levels": [{"transition": "(+1/0)", "above_valence_band_eV": {"HSE06": 0.97, "PBE0": 1.36, "r2SCAN": 0.28, "r2SCAN_in_the_large_cell": 0.29}, "below_conduction_band_in_HSE06_eV": 5.11}, {"transition": "(0/-1)", "above_valence_band_eV": {"HSE06": 4.96, "PBE0": 5.35, "r2SCAN": 4.11, "r2SCAN_in_the_large_cell": 4.12}, "below_conduction_band_in_HSE06_eV": 1.12}, {"transition": "(-1/-2)", "above_valence_band_eV": {"HSE06": 5.06, "PBE0": 5.46, "r2SCAN": 4.37, "r2SCAN_in_the_large_cell": 4.38}, "below_conduction_band_in_HSE06_eV": 1.02}]}}, "states": [{"method": "HSE06", "charge": 2, "stable_for_fermi_levels_eV": [0.0, 0.41], "net_spin_μB": 1, "structure": "One La lies on a 7-fold site of Hf, with 8 O at 2.28 to 2.86 Å. One Si lies 0.41 Å from a 7-fold site of Hf, with 6 O at 1.75 to 1.90 Å. Those two atoms are 3.93 Å apart. Its largest moments, in μB, are -0.81 on O, 0.60 on O, 0.55 on O, 0.38 on O and 0.36 on O. With opposed moments it may be a broken-symmetry stand-in, in which case the true spin state and the gaps to other spins may differ.", "energy_eV": {"HSE06": 24559.152}, "of_which_Kumagai_Oba_correction_eV": -0.216, "nearest_atoms": ["La -1.50 -1.27 -0.12", "Si 1.50 1.27 0.12", "O 0.70 0.03 -0.82", "O 0.10 2.15 0.81", "O 1.75 0.26 1.58", "O 2.51 2.44 1.05", "O 1.99 2.36 -1.28", "O 2.85 0.23 -0.71", "O -2.43 0.58 -1.07", "O -0.81 -0.46 1.96", "O -2.90 -2.64 1.16", "O -0.24 -2.82 -1.46", "O -3.07 -2.54 -1.51", "O -0.10 -2.84 1.18", "O -3.41 0.08 1.51", "O -3.48 -4.98 1.61", "O -3.29 2.93 -1.21", "O -4.87 4.51 -0.89"], "next_state_found": {"method": "HSE06", "higher_by_eV": {"HSE06": 0.0}, "net_spin_μB": 3, "structure": "One La lies on a 7-fold site of Hf, with 8 O at 2.28 to 2.86 Å. One Si lies 0.41 Å from a 7-fold site of Hf, with 6 O at 1.75 to 1.90 Å. Those two atoms are 3.93 Å apart. Its largest moments, in μB, are 0.82 on O, 0.59 on O, 0.55 on O, 0.39 on O and 0.36 on O."}}, {"method": "HSE06", "charge": 1, "stable_for_fermi_levels_eV": [0.41, 0.6], "net_spin_μB": 2, "structure": "One La lies on a 7-fold site of Hf, with 9 O at 2.32 to 2.91 Å. One Si lies 0.56 Å from a 7-fold site of Hf, with 4 O at 1.65 to 1.68 Å. Those two atoms are 3.36 Å apart. Of the host's other atoms, these have drawn apart: Hf–O from 2.14 to 3.10 Å. Its largest moments, in μB, are 0.61 on O, 0.48 on O, 0.47 on O and 0.32 on O.", "energy_eV": {"HSE06": 24559.56}, "of_which_Kumagai_Oba_correction_eV": -0.152, "nearest_atoms": ["La 1.31 -1.04 -0.19", "Si -1.31 1.04 0.19", "O -1.99 -0.19 -0.69", "O -0.58 0.35 1.53", "O -2.31 2.19 0.87", "O 0.05 1.20 -0.77", "O -0.04 -2.34 1.16", "O 2.08 -0.16 1.84", "O 3.39 -0.18 -0.94", "O -0.23 -2.32 -1.51", "O 2.72 -2.62 1.12", "O 2.63 -2.73 -1.51", "O 1.95 -0.23 -2.58", "O 0.19 2.91 1.24", "O -2.82 2.56 -1.57", "O -3.23 -0.32 1.67", "O 0.08 3.15 -1.50"], "next_state_found": {"method": "HSE06", "higher_by_eV": {"HSE06": 0.03}, "net_spin_μB": 2, "structure": "One La lies on a 7-fold site of Hf, with 9 O at 2.32 to 3.11 Å. One Si lies 0.54 Å from a 7-fold site of Hf, with 4 O at 1.65 to 1.69 Å. Those two atoms are 3.40 Å apart. Its largest moments, in μB, are 0.63 on O, 0.55 on O, 0.40 on O and 0.31 on O."}}, {"method": "HSE06", "charge": 0, "stable_for_fermi_levels_eV": [0.6, 1.09], "net_spin_μB": 1, "structure": "One La lies on a 7-fold site of Hf, with 8 O at 2.31 to 2.90 Å. One Si lies 0.53 Å from a 7-fold site of Hf, with 4 O at 1.65 to 1.69 Å. Those two atoms are 3.36 Å apart. Its largest moments, in μB, are 0.63 on O and 0.30 on O.", "energy_eV": {"HSE06": 24560.157}, "of_which_Kumagai_Oba_correction_eV": 0, "nearest_atoms": ["La 1.30 -1.04 -0.18", "Si -1.30 1.04 0.18", "O -2.02 -0.18 -0.68", "O -0.60 0.35 1.52", "O -2.32 2.19 0.87", "O 0.07 1.14 -0.81", "O 3.31 -0.19 -0.93", "O -0.06 -2.34 1.18", "O 2.04 -0.18 1.87", "O -0.26 -2.31 -1.50", "O 2.57 -2.68 -1.51", "O 2.70 -2.63 1.13", "O 0.15 2.89 1.21", "O -2.85 2.55 -1.57", "O -3.26 -0.31 1.70", "O 0.05 3.11 -1.54"], "next_state_found": {"method": "HSE06", "higher_by_eV": {"HSE06": 0.06}, "net_spin_μB": 1, "structure": "One La lies on a 7-fold site of Hf, with 8 O at 2.31 to 2.73 Å. One Si lies on a 7-fold site of Hf, with 4 O at 1.66 to 1.70 Å. Those two atoms are 3.53 Å apart. Its largest moments, in μB, are 0.61 on O and 0.33 on O."}}, {"method": "HSE06", "charge": -1, "stable_for_fermi_levels_eV": [1.09, 5.32], "net_spin_μB": 0, "structure": "One La lies on a 7-fold site of Hf, with 8 O at 2.30 to 2.73 Å. One Si lies on a 7-fold site of Hf, with 4 O at 1.66 to 1.70 Å. Those two atoms are 3.52 Å apart. Of the host's other atoms, these have drawn together: Hf–O from 3.25 to 2.44 Å.", "energy_eV": {"HSE06": 24561.252}, "of_which_Kumagai_Oba_correction_eV": 0.274, "nearest_atoms": ["La 0.02 -1.23 1.25", "Si -0.02 1.23 -1.25", "O -0.95 0.50 -0.09", "O 0.72 -0.08 -1.97", "O -0.89 2.19 -2.35", "O 0.99 2.20 -0.29", "O -1.30 -2.55 2.60", "O 2.03 -0.32 0.45", "O 0.83 -0.36 3.29", "O -1.51 -2.56 -0.08", "O 1.31 -2.84 -0.07", "O 1.46 -2.81 2.59", "O 1.66 2.42 -2.71", "O -1.54 2.89 0.14", "O -1.83 -0.25 -2.54", "O -1.75 0.14 2.80"], "next_state_found": {"method": "HSE06", "higher_by_eV": {"HSE06": 0.06}, "net_spin_μB": 0, "structure": "One La lies on a 7-fold site of Hf, with 8 O at 2.32 to 2.96 Å. One Si lies 0.54 Å from a 7-fold site of Hf, with 4 O at 1.66 to 1.71 Å. Those two atoms are 3.32 Å apart."}}, {"method": "HSE06", "charge": -2, "stable_for_fermi_levels_eV": null, "net_spin_μB": 1, "structure": "One La lies 0.30 Å from a 7-fold site of Hf, with 8 O at 2.19 to 2.71 Å. One Si lies 0.60 Å from a 7-fold site of Hf, with 3 O at 1.66 to 1.72 Å. Those two atoms are 3.63 Å apart. Its largest moments, in μB, are 0.59 on Si.", "energy_eV": {"HSE06": 24566.696}, "of_which_Kumagai_Oba_correction_eV": 0.722}, {"method": "HSE06", "charge": -3, "stable_for_fermi_levels_eV": [5.32, 6.08], "net_spin_μB": 0, "structure": "One Si lies 0.53 Å from a 7-fold site of Hf, with 3 O at 1.72 to 1.80 Å. One La lies on a 7-fold site of Hf, with 9 O at 2.27 to 3.25 Å. Those two atoms are 3.50 Å apart.", "energy_eV": {"HSE06": 24571.883}, "of_which_Kumagai_Oba_correction_eV": 1.287, "nearest_atoms": ["Si -0.21 1.06 -1.38", "La 0.21 -1.06 1.38", "O -0.67 0.70 0.24", "O 0.73 -0.35 -1.75", "O -1.78 0.42 -1.96", "O -1.17 -2.32 2.74", "O 2.24 -0.17 0.61", "O 0.93 -0.18 3.44", "O -1.38 -2.35 0.04", "O 1.47 -2.68 0.05", "O 1.61 -2.62 2.73", "O 1.53 2.52 0.18", "O -1.33 3.10 0.18", "O -1.48 3.26 -2.64", "O -1.63 0.40 3.00", "O 1.89 2.75 -2.59"], "next_state_found": {"method": "HSE06", "higher_by_eV": {"HSE06": 0.03}, "net_spin_μB": 0, "structure": "One Si lies 0.60 Å from a 7-fold site of Hf, with 3 O at 1.74 to 1.84 Å. One La lies on a 7-fold site of Hf, with 8 O at 2.20 to 2.94 Å. Those two atoms are 3.21 Å apart. Of the host's other atoms, these have drawn together: O–Hf from 3.43 to 2.52 Å."}}], "search": {"charges_tried": [-8, -7, -6, -5, -4, -3, -2, -1, 0, 1, 2], "r2SCAN_relaxations_in_the_small_cell": 561, "r2SCAN_relaxations_in_the_main_cell": 104, "HSE06_relaxations": 68}, "host_crystal": {"lattice": "relaxed in r²SCAN", "primitive_cell_Å": ["0.0000 5.0304 0.0000", "0.0000 0.0000 5.0591", "5.2463 0.0000 0.0000"], "atoms_Å": ["Hf 0.1704 1.1720 0.0018", "Hf 5.0759 3.8585 2.5313", "Hf 2.4527 1.1720 2.5313", "Hf 2.7936 3.8585 0.0018", "O 0.6975 2.1630 1.8247", "O 4.5489 2.8675 4.3542", "O 1.9257 2.1630 4.3542", "O 3.3206 2.8675 1.8247", "O 1.2181 4.8348 3.7957", "O 4.0283 0.1956 1.2662", "O 1.4051 4.8348 1.2662", "O 3.8412 0.1956 3.7957"], "static_permittivity_in_r2SCAN_xx_yy_zz": [19.2, 23.7, 22.0], "supercells": {"small": {"atoms": 96, "nearest_image_Å": 10.5}, "main": {"atoms": 144, "nearest_image_Å": 12.4, "matrix": [[-2, 1, -1], [1, -2, -1], [-1, -2, 1]], "k_point": [0.188, 0.187, -0.25]}, "large": {"atoms": 312, "nearest_image_Å": 16}}}, "notes_on_the_results": {"notes_with_values_in_HSE06_unless_they_name_another_method": ["In HSE06 this host's cell holds several electrons about 0.5 eV under the conduction band even around isovalent Zr, so a level within 0.7 eV of that band may be partly the host's own.", "La_Hf–Si_Hf(+2) has another spin within 0.1 eV, so its spin is undecided.", "La_Hf–Si_Hf(-3) has more electrons than such parts usually hold, near the conduction band, so some may be the host's own.", "As the cell gives it, La_Hf–Si_Hf would also take the charge -5 within 0.7 eV of the conduction band. That isn't counted, as those electrons may be the host's own, and so may those of any level as near to that band.", "La_Hf–Si_Hf(-7) has a state in which atoms of the host have left their sites, which isn't counted, whether the host or a guest holds the further electrons. It would lie under the more positive charges for a Fermi level above 5.88 eV.", "La_Hf–Si_Hf(-6) has a state in which atoms of the host have left their sites, which isn't counted, whether the host or a guest holds the further electrons. It would lie under the more positive charges for a Fermi level above 5.84 eV.", "La_Hf–Si_Hf(-5) has a state in which atoms of the host have left their sites, which isn't counted, whether the host or a guest holds the further electrons. It would lie under the more positive charges for a Fermi level above 5.63 eV.", "La_Hf–Si_Hf(-4) has a state in which atoms of the host have left their sites, which isn't counted, whether the host or a guest holds the further electrons. It would lie under the more positive charges for a Fermi level above 5.43 eV.", "La_Hf–Si_Hf(+1) has a state in which atoms of the host have joined or left their sites to take the further holes, which isn't counted. It would lie under the less positive charges for a Fermi level below 1.37 eV. The state that is given lies 1.04 eV above it.", "La_Hf–Si_Hf(+2) has a state in which atoms of the host have joined or left their sites to take the further holes, which isn't counted. It would lie under the less positive charges for a Fermi level below 0.94 eV. The state that is given lies 0.88 eV above it.", "La_Hf(+2) has another spin within 0.1 eV, so its spin is undecided.", "As the cell gives it, La_Hf would also take the charge -3, -5 and -7 within 0.7 eV of the conduction band. That isn't counted, as those electrons may be the host's own, and so may those of any level as near to that band.", "La_Hf(-3) has a state in which atoms of the host have left their sites to take the further electrons, which isn't counted. It would lie under the more positive charges for a Fermi level above 5.87 eV.", "La_Hf(+1) has a state in which atoms of the host have joined or left their sites to take the further holes, which isn't counted. It would lie under the less positive charges for a Fermi level below 0.90 eV. The state that is given lies 0.47 eV above it.", "La_Hf(+2) has a state in which atoms of the host have joined or left their sites to take the further holes, which isn't counted. It would lie under the less positive charges for a Fermi level below 0.72 eV. The state that is given lies 0.47 eV above it.", "As the cell gives it, Si_Hf would also take the charge -4, -6 and -8 within 0.7 eV of the conduction band. That isn't counted, as those electrons may be the host's own, and so may those of any level as near to that band.", "Si_Hf(-8) has a state in which atoms of the host have left their sites, which isn't counted, whether the host or a guest holds the further electrons. It would lie under the more positive charges for a Fermi level above 5.80 eV.", "Si_Hf(-7) has a state in which atoms of the host have left their sites, which isn't counted, whether the host or a guest holds the further electrons. It would lie under the more positive charges for a Fermi level above 5.89 eV.", "Si_Hf(-5) has a state in which atoms of the host have left their sites, which isn't counted, whether the host or a guest holds the further electrons. It would lie under the more positive charges for a Fermi level above 5.77 eV.", "Si_Hf(-4) has a state in which atoms of the host have left their sites, which isn't counted, whether the host or a guest holds the further electrons. It would lie under the more positive charges for a Fermi level above 5.66 eV.", "Si_Hf(-3) has a state in which atoms of the host have left their sites, which isn't counted, whether the host or a guest holds the further electrons. It would lie under the more positive charges for a Fermi level above 5.55 eV.", "In HSE06 the host traps a hole by itself, 0.30 eV from the band's edge, so a further one that a defect holds no more than 0.05 eV deeper isn't counted."]}, "run_times": ["search of many r²SCAN relaxations, four at a time, in the small cell, 13 runs (96 atoms): 1,758 to 3,996 s each on 16 vCPUs (AMD EPYC).", "r²SCAN relaxation, in the main cell, 105 runs: 77 to 921 s each on 8 vCPUs (AMD EPYC, Intel Xeon).", "HSE06 band edges, in the primitive cell (12 atoms): 27 s on 32 vCPUs (AMD EPYC).", "r²SCAN band edges, in the primitive cell, 2 runs (12 atoms): 8 to 29 s each on 32 vCPUs (AMD EPYC).", "HSE06 relaxation, in the main cell, 69 runs: 7 to 38 s each on one H100.", "r²SCAN relaxation, in the large cell, 8 runs: 5 to 33 s each on one H100.", "PBE0 relaxation, in the main cell, 8 runs: 7 to 24 s each on one H100.", "PBE0 band edges, in the primitive cell (12 atoms): 25 s on 32 vCPUs (AMD EPYC)."]}